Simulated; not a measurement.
{"formula": "In2Se3", "space_group": "P6_1", "property": "a calculation that gave no result", "of": {"calculation": "a search for hops in a learned potential", "settings": {"ion": "In", "by": "vacancy"}}, "method": {"name": "a search for hops in a learned potential, for the crystal as relaxed in r²SCAN+rVV10", "program": "UPET 0.3.1, and the DFT code"}, "notes": ["The remaining notes are on the crystal's structure and ground state.", "The gap in r²SCAN+rVV10 is typically 20 to 30% too narrow, by our tests."], "structure": {"cell": {"a": 7.192, "c": 19.346}, "sites": [["In", "6a", 0.0096, 0.3109, 0], ["In", "6a", 0.0167, 0.6717, 0.1389], ["Se", "6a", 0.0305, 0.6643, 0.3514], ["Se", "6a", 0.0418, 0.6946, 0.0029], ["Se", "6a", 0.0748, 0.346, 0.1462]], "relaxed_in": "r²SCAN+rVV10", "starting_structure": "a measured one from the Crystallography Open Database"}, "ground_state": {"method": "r²SCAN+rVV10", "program": "dft", "energy_above_hull_meV_per_atom": 0, "magnetic_order": "none"}, "notes_on_the_results": {"notes": ["No barrier is given for In by vacancies, since the search in the learned potential failed to reach the saddle of a hop that may decide the barrier, and a second search, in PET-OMat, gave no sound path either. So DFT had no sound path to calculate. The search ran in the learned potential PET-MAD, in a supercell of 90 atoms that repeats every 12.5 Å, with the crystal's lattice held. The vacancy and its saddles were then relaxed again in a cell of 270 atoms (21.6 Å), whose energies are given. The potential has no notion of charge. The vacancy is lowest at In1 (1 atom of Se has moved 1.4 Å). It is 0.10 eV higher at In2 (2 atoms of Se have moved up to 1.0 Å). Energies are counted from the vacancy's lowest form. The vacancy's lowest hops are one from In1 to In1, of 3.90 Å along ⟨201⟩, with its saddle at 0.67 eV; one from In1 to In2, of 4.12 Å, at 0.80 eV (1.15 in the smaller cell); one from In1 to In2, of 5.35 Å, at 1.13 eV (1.46 in the smaller cell); one from In1 to In2, of 4.49 Å, at 1.16 eV (1.53 in the smaller cell); one from In2 to In2, of 5.76 Å, at 1.69 eV. Of 9 candidate hops, 5 were followed to a saddle. As the potential relaxes them, without DFT, the hops that it followed to a saddle cross the crystal along c at 0.67 eV, which is at best an upper limit. That figure doesn't count as a value. Halfway along, and roughly relaxed by the potential in the smaller cell, one hop whose saddle wasn't reached lies at 0.74 eV. The search broke down there, so that is no result. The search was then repeated with PET-OMat as the potential. As the potential relaxes them, without DFT, the hops that it followed to a saddle cross the crystal along c at 0.68 eV, which is at best an upper limit. That figure doesn't count as a value. Halfway along, and roughly relaxed by the potential in the smaller cell, one hop whose saddle wasn't reached lies at 0.67 eV. The search broke down there, so that is no result. Every barrier, place, length and energy here, but the perfect crystal's, comes from structures that the learned potential relaxed and DFT didn't. Fixed settings of the search for hops, unless a run says otherwise: BFGS relaxes the defect's forms to 0.015 eV/Å or for 150 steps, whichever comes first. Each hop is first relaxed halfway along, in up to 5 of the roomiest ways past the atoms in between. Only hops that may bear on a barrier, and a few more, get a band, by one of those ways. Another way gets one only if its middle lies below that band's top, so a lower way can be missed. A band starts with 5 to 9 images between its ends, and has springs of 1 eV/Å² and the improved tangent. FIRE moves it to 0.3 eV/Å or for 25 steps, and then, with its top image climbing and looser limits for the others, to 0.04 eV/Å or for 80 steps. A band that passes a resting place is split there. A top image that hasn't settled is then moved on its own, by BFGS. A hop is given up if its ends relax to other places, if over 0.12 eV/Å is left on its top image, or if an atom jumps over 2.2 Å between images. In a larger cell BFGS relaxes each form and saddle to 0.01 eV/Å or for 110 steps, with a saddle kept from moving along its unstable mode, or along its band if none is found. It counts as lost there if its fastest atom's distance to one of its 4 nearest neighbours changes by over 0.3 Å. Any band still running 120 minutes into the search is stopped, and so is any relaxation at 180 minutes. Fixed settings of the denser bands in PET-MAD: up to 12 hops that still have no saddle, and may decide the easiest path or the barrier that was asked for, get such bands from two starts, and keep the lower. Those have 7 to 35 images between their ends, whatever number the run has set, and springs of 5 eV/Å². FIRE moves them whole for up to 250 steps, and only then do their top images climb, by BFGS. They are given up 220 minutes into the search, and in this potential the search's other two limits on time are 180 minutes longer than usual. Within one search, any second potential only recalculates the energies, with no atom moved, and its figures aren't given here."]}, "run_times": {"this_calculation": ["The learned potential PET-MAD, relaxations and nudged elastic bands for a vacancy's hops, then single points of the smaller cell in PET-OMat (89 atoms, at least 5 paths, minima and saddles relaxed again with 269 atoms): 32 min on 16 vCPUs (AMD EPYC).", "The learned potential PET-OMat, relaxations and nudged elastic bands for a vacancy's hops, then single points of the smaller cell in PET-MAD (89 atoms, at least 6 paths, minima and saddles relaxed again with 269 atoms): 3.5 h on 16 vCPUs (AMD EPYC).", "Together these used 65 vCPU-hours."]}}